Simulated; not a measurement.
{"material": "amorphous Al₀.₉Ba₀.₁O₁.₄₅ on GaSb", "family": "amorphous insulators on silicon, germanium and other cubic channels", "design": {"channel": "GaSb", "host": "Al", "guest": "Ba", "share": 0.1, "nitrogen": 0}, "what": "one periodic stack of amorphous Al₀.₉Ba₀.₁O₁.₄₅ and GaSb(001), with two interfaces", "formula": "Al66Ba7Ga48O118Sb40", "method": "A stack is periodic, with two abrupt interfaces on GaSb(001), and has no native oxide, interlayer, hydrogen or fixed charge. Both of the channel's faces end in Ga. The insulator has just enough extra anions to take the electrons of the faces' cut bonds. The insulator was melted and quenched between the faces by the learned potential PET-MAD, with every mass set to 25 u, under restraints that keep the channel whole, its back bonds free of anions, the anions apart and the film unpolarised. Then r²SCAN relaxed it for up to about eight steps at one k-point, with the channel's inner planes held, and lined up the two sides by the potentials at their atoms. The insulator's edges are medians over 6 cells of the glass alone, which PET-MAD quenched and r²SCAN relaxed. They are from PBE0 with 1/ε∞ of exact exchange, in one snapshot of PET-MAD's zero-point and 300 K vibrations. The channel's edges are HSE06's at r²SCAN's lattice, with the valence edge raised as spin–orbit coupling raises r²SCAN's. The code is our DFT code, but for the channel's lattice and spin–orbit shift and the glass's ε∞, which are VASP's.", "check_against_measurements": {"summary": "This method failed its check, against internal photoemission from one group on 12 channels and photoemission from seven groups on silicon. Between channels, a change in the insulator's conduction edge over the channel's valence edge was 0.68 eV off (root mean square), where 0.5 was allowed and predicting no change gives 0.70. A change of insulator was 0.69 eV off for electrons, against 0.64, and 0.87 for holes, against 0.92. Without silica, both were about twice as far off as predicting no change. Against internal photoemission, the conduction edges of insulators other than silica lay 0.5 eV too low on silicon, on average, and 0.5 eV too high on germanium. Barriers for holes were 0.7 eV too high on average, and Al₂O₃'s and HfO₂'s on silicon 0.9 to 2.3 eV too high. Nine of the alloy channels weren't compared, SiGe among them. The channel's gap, which the barrier for electrons subtracts, is unchecked, as are the density, the permittivity and the bonds.", "properties": {}}, "caveats": ["The potential feels no long-range field, and it sets where the ions near the interface end up, and so the interface's dipole. Melting eight pairs again in r²SCAN moved their mean barriers by up to 0.7 eV, and the standard errors leave that out.", "A stack has a gap if r²SCAN gives it over 0.3 eV at its one k-point. The others are averaged in, and the mean is unsound if they are the majority.", "By our own rule, a cell is partly crystallised if its cations' strongest Bragg peak is over half a perfect crystal's. Glassy ones have 0.15 to 0.4 of it, and some lie between.", "The hybrid's gaps of these glasses can miss those of real films by about 2 eV either way. Silica's is 9.9 eV against a measured 8.9 (Afanas'ev and Stesmans, 2000)."], "against_photoemission": "This very pair wasn't compared. In the check's Al₂O₃ on GaSb, the insulator's conduction edge over the channel's valence edge is within 0.1 eV of one group's measured value, and the barrier for holes is 1.14 eV above what follows from that group's gap of the insulator. This design may miss by another amount.", "this_stack": {"electron_barrier_ev": 2.237, "hole_barrier_ev": 4.427, "r2scan_gap_at_one_k_point_ev": 1.072}, "mean_of_all_stacks": {"electron_barrier_ev": 2.373, "hole_barrier_ev": 4.291, "percent_with_a_gap": 90.0}, "partly_crystallised": false, "strongest_bragg_peak_of_the_cations": 0.103, "mean_atom_of_the_channel_faces": {"bonds_to_insulator_anions": 2.0, "bonds_to_insulator_cations": 0.312, "bonds_along_the_face": 0.0, "share_with_under_four_bonds": 0.062}, "largest_force_left_ev_angstrom": 0.05, "quench_ps": 13.8, "structure_from_learned_potential": {"lattice_angstrom": [[12.272, 0.0, 0.0], [0.0, 12.272, 0.0], [0.0, 0.0, 34.195]], "sites_fractional": [["Ga", 0.9936, 0.9888, 0.4456], ["Ga", 0.2855, 0.2718, 0.4466], ["Ga", 0.9572, 0.4651, 0.4413], ["Ga", 0.2684, 0.7295, 0.4613], ["Ga", 0.469, 0.9656, 0.4528], ["Ga", 0.7688, 0.2868, 0.4553], ["Ga", 0.4946, 0.4909, 0.4448], ["Ga", 0.7753, 0.7804, 0.4398], ["Sb", 0.1282, 0.374, 0.406], ["Sb", 0.3763, 0.1165, 0.4047], ["Sb", 0.1398, 0.8691, 0.4083], ["Sb", 0.3719, 0.6255, 0.4039], ["Sb", 0.6308, 0.374, 0.4032], ["Sb", 0.8718, 0.1355, 0.4076], ["Sb", 0.6151, 0.8759, 0.403], ["Sb", 0.8789, 0.6287, 0.4003], ["Ga", 0.9991, 0.249, 0.3602], ["Ga", 0.2446, 0.9985, 0.3596], ["Ga", 0.0116, 0.7587, 0.3594], ["Ga", 0.2479, 0.5012, 0.3593], ["Ga", 0.5025, 0.2463, 0.36], ["Ga", 0.7496, 0.0048, 0.361], ["Ga", 0.4975, 0.7482, 0.3586], ["Ga", 0.7492, 0.5002, 0.3579], ["Sb", 0.125, 0.125, 0.314], ["Sb", 0.375, 0.375, 0.314], ["Sb", 0.125, 0.625, 0.314], ["Sb", 0.375, 0.875, 0.314], ["Sb", 0.625, 0.125, 0.314], ["Sb", 0.875, 0.375, 0.314], ["Sb", 0.625, 0.625, 0.314], ["Sb", 0.875, 0.875, 0.314], ["Ga", 0.0, 0.0, 0.2692], ["Ga", 0.25, 0.25, 0.2692], ["Ga", 0.0, 0.5, 0.2692], ["Ga", 0.25, 0.75, 0.2692], ["Ga", 0.5, 0.0, 0.2692], ["Ga", 0.75, 0.25, 0.2692], ["Ga", 0.5, 0.5, 0.2692], ["Ga", 0.75, 0.75, 0.2692], ["Sb", 0.125, 0.375, 0.2243], ["Sb", 0.375, 0.125, 0.2243], ["Sb", 0.125, 0.875, 0.2243], ["Sb", 0.375, 0.625, 0.2243], ["Sb", 0.625, 0.375, 0.2243], ["Sb", 0.875, 0.125, 0.2243], ["Sb", 0.625, 0.875, 0.2243], ["Sb", 0.875, 0.625, 0.2243], ["Ga", 0.0, 0.25, 0.1794], ["Ga", 0.25, 0.0, 0.1794], ["Ga", 0.0, 0.75, 0.1794], ["Ga", 0.25, 0.5, 0.1794], ["Ga", 0.5, 0.25, 0.1794], ["Ga", 0.75, 0.0, 0.1794], ["Ga", 0.5, 0.75, 0.1794], ["Ga", 0.75, 0.5, 0.1794], ["Sb", 0.125, 0.125, 0.1346], ["Sb", 0.375, 0.375, 0.1346], ["Sb", 0.125, 0.625, 0.1346], ["Sb", 0.375, 0.875, 0.1346], ["Sb", 0.625, 0.125, 0.1346], ["Sb", 0.875, 0.375, 0.1346], ["Sb", 0.625, 0.625, 0.1346], ["Sb", 0.875, 0.875, 0.1346], ["Ga", 0.9916, 0.0128, 0.0913], ["Ga", 0.2535, 0.2457, 0.0892], ["Ga", 0.9986, 0.4998, 0.0882], ["Ga", 0.2547, 0.7479, 0.0884], ["Ga", 0.4963, 0.0012, 0.0887], ["Ga", 0.7574, 0.2453, 0.0872], ["Ga", 0.4984, 0.5056, 0.09], ["Ga", 0.7444, 0.7541, 0.0905], ["Sb", 0.1374, 0.3764, 0.044], ["Sb", 0.3694, 0.1187, 0.0412], ["Sb", 0.1376, 0.9013, 0.0527], ["Sb", 0.386, 0.6306, 0.041], ["Sb", 0.6316, 0.3866, 0.0468], ["Sb", 0.8788, 0.1195, 0.038], ["Sb", 0.621, 0.8756, 0.0446], ["Sb", 0.8605, 0.6237, 0.0464], ["Ga", 0.0456, 0.2233, 0.9992], ["Ga", 0.2302, 0.0047, 0.9924], ["Ga", 0.0052, 0.7643, 0.0242], ["Ga", 0.2895, 0.4769, 0.9996], ["Ga", 0.4819, 0.278, 0.0102], ["Ga", 0.7446, 0.9759, 0.9939], ["Ga", 0.5322, 0.737, 0.9933], ["Ga", 0.7198, 0.5272, 0.9952], ["O", 0.363, 0.2052, 0.9049], ["Al", 0.4289, 0.937, 0.9373], ["O", 0.7764, 0.5168, 0.7317], ["O", 0.4421, 0.6431, 0.6663], ["O", 0.592, 0.1307, 0.8954], ["O", 0.7278, 0.3783, 0.572], ["Al", 0.1454, 0.5625, 0.6033], ["Al", 0.9495, 0.4498, 0.9477], ["O", 0.1331, 0.4254, 0.5985], ["O", 0.2164, 0.7838, 0.6326], ["Al", 0.0108, 0.9402, 0.5508], ["O", 0.8846, 0.3722, 0.4724], ["O", 0.6888, 0.2395, 0.4992], ["Al", 0.9368, 0.022, 0.7815], ["O", 0.7979, 0.6505, 0.6197], ["O", 0.8953, 0.8235, 0.8886], ["O", 0.7489, 0.0731, 0.6139], ["O", 0.7757, 0.8683, 0.9591], ["Al", 0.0958, 0.4687, 0.7725], ["Al", 0.0448, 0.3139, 0.9046], ["O", 0.1273, 0.5157, 0.8173], ["Al", 0.8361, 0.9062, 0.8509], ["O", 0.5747, 0.7418, 0.6121], ["Al", 0.6598, 0.5994, 0.7228], ["O", 0.909, 0.2339, 0.5979], ["O", 0.9242, 0.0264, 0.9341], ["O", 0.3532, 0.1868, 0.6831], ["O", 0.7477, 0.4141, 0.8074], ["O", 0.9752, 0.6394, 0.6773], ["Al", 0.7866, 0.3759, 0.9081], ["O", 0.7922, 0.0304, 0.8698], ["O", 0.751, 0.0097, 0.5262], ["O", 0.6737, 0.7119, 0.6866], ["Al", 0.2133, 0.4512, 0.8486], ["Ba", 0.2093, 0.0716, 0.8462], ["Al", 0.7878, 0.9932, 0.6641], ["O", 0.1237, 0.9566, 0.9026], ["Al", 0.6591, 0.2129, 0.7109], ["O", 0.7409, 0.8044, 0.5642], ["O", 0.1321, 0.5458, 0.7299], ["Al", 0.5067, 0.6168, 0.6223], ["Ba", 0.0744, 0.2838, 0.5445], ["O", 0.0769, 0.8379, 0.6797], ["Al", 0.0548, 0.3356, 0.7046], ["O", 0.0731, 0.1799, 0.894], ["Al", 0.9098, 0.0928, 0.6045], ["Ba", 0.7018, 0.1909, 0.8266], ["O", 0.0204, 0.3243, 0.9575], ["Al", 0.0866, 0.7066, 0.5325], ["O", 0.6099, 0.165, 0.5587], ["O", 0.9888, 0.7338, 0.7474], ["Al", 0.6056, 0.0866, 0.6005], ["Al", 0.0149, 0.0689, 0.6924], ["O", 0.0323, 0.1249, 0.7951], ["O", 0.5729, 0.5443, 0.4846], ["O", 0.1098, 0.3353, 0.7557], ["O", 0.3821, 0.6518, 0.8118], ["Al", 0.4534, 0.2386, 0.6487], ["O", 0.8085, 0.4535, 0.957], ["Al", 0.2108, 0.3384, 0.628], ["Al", 0.1028, 0.1899, 0.7588], ["O", 0.8542, 0.9078, 0.4523], ["O", 0.4245, 0.5564, 0.5856], ["O", 0.3733, 0.3581, 0.981], ["Ba", 0.4105, 0.2767, 0.7513], ["Al", 0.8557, 0.9443, 0.5017], ["O", 0.7649, 0.2883, 0.7292], ["O", 0.2685, 0.567, 0.8752], ["O", 0.0375, 0.6558, 0.6105], ["O", 0.1193, 0.8414, 0.5568], ["Al", 0.7545, 0.9408, 0.5825], ["Al", 0.9936, 0.6026, 0.7261], ["O", 0.7148, 0.082, 0.6949], ["O", 0.7962, 0.237, 0.9048], ["O", 0.9621, 0.6384, 0.5364], ["Al", 0.5851, 0.1239, 0.9459], ["O", 0.6212, 0.5263, 0.619], ["O", 0.5895, 0.4948, 0.6923], ["O", 0.7314, 0.6016, 0.5453], ["O", 0.9612, 0.5096, 0.7655], ["Ba", 0.0214, 0.7222, 0.8268], ["O", 0.7272, 0.8235, 0.8352], ["O", 0.5135, 0.4406, 0.8216], ["O", 0.5407, 0.0396, 0.4896], ["O", 0.3519, 0.3487, 0.6255], ["O", 0.7123, 0.7098, 0.7573], ["Al", 0.9734, 0.8458, 0.7169], ["Al", 0.8107, 0.3957, 0.7028], ["O", 0.5387, 0.2557, 0.9595], ["O", 0.505, 0.1091, 0.6337], ["O", 0.7195, 0.0888, 0.9585], ["Al", 0.9007, 0.8774, 0.9353], ["O", 0.3483, 0.4729, 0.7142], ["O", 0.1619, 0.7102, 0.9222], ["O", 0.1406, 0.7149, 0.4857], ["O", 0.1428, 0.0578, 0.6674], ["Al", 0.4326, 0.4034, 0.5858], ["O", 0.9421, 0.9159, 0.8154], ["O", 0.3556, 0.6548, 0.5056], ["Al", 0.2678, 0.0876, 0.7007], ["Al", 0.8395, 0.7151, 0.5347], ["O", 0.2995, 0.3578, 0.8286], ["O", 0.495, 0.3473, 0.54], ["O", 0.3137, 0.4333, 0.5455], ["O", 0.6262, 0.6274, 0.9742], ["O", 0.8378, 0.6214, 0.8143], ["Al", 0.7063, 0.7435, 0.6373], ["O", 0.0411, 0.5573, 0.9431], ["Al", 0.6429, 0.6437, 0.5076], ["O", 0.8953, 0.9617, 0.5829], ["O", 0.5987, 0.9517, 0.5812], ["O", 0.1846, 0.2165, 0.6064], ["O", 0.5519, 0.7508, 0.5255], ["Al", 0.8023, 0.0986, 0.9142], ["O", 0.5958, 0.1472, 0.7522], ["Al", 0.7423, 0.5292, 0.5887], ["Al", 0.0602, 0.0669, 0.9255], ["O", 0.0532, 0.0647, 0.5807], ["O", 0.1979, 0.6298, 0.5619], ["O", 0.1139, 0.6679, 0.0083], ["O", 0.5569, 0.2844, 0.6849], ["O", 0.2442, 0.9701, 0.612], ["Al", 0.46, 0.5531, 0.7046], ["O", 0.4101, 0.9892, 0.8886], ["Al", 0.632, 0.302, 0.5451], ["O", 0.7969, 0.0474, 0.7748], ["O", 0.9294, 0.4039, 0.8983], ["O", 0.0282, 0.1967, 0.7128], ["Al", 0.6119, 0.4028, 0.6522], ["Al", 0.1711, 0.5527, 0.9166], ["O", 0.2865, 0.9117, 0.9522], ["O", 0.4975, 0.8133, 0.949], ["Al", 0.8271, 0.5084, 0.7827], ["Al", 0.7261, 0.7068, 0.8082], ["Al", 0.2127, 0.8468, 0.9108], ["Al", 0.0737, 0.69, 0.9612], ["Al", 0.8262, 0.3423, 0.6092], ["O", 0.4924, 0.0346, 0.9659], ["O", 1.0, 0.9826, 0.7338], ["O", 0.8805, 0.4751, 0.606], ["O", 0.9479, 0.4167, 0.6927], ["O", 0.3665, 0.8194, 0.5636], ["Al", 0.3245, 0.576, 0.5466], ["O", 0.9847, 0.0182, 0.5023], ["O", 0.5267, 0.5933, 0.7495], ["Al", 0.413, 0.7813, 0.518], ["Al", 0.4588, 0.1219, 0.8796], ["O", 0.301, 0.9489, 0.6941], ["Al", 0.3728, 0.3458, 0.5115], ["O", 0.6234, 0.9108, 0.7311], ["O", 0.6208, 0.6157, 0.8251], ["Ba", 0.489, 0.904, 0.6669], ["O", 0.4331, 0.4076, 0.8983], ["O", 0.146, 0.4153, 0.8934], ["O", 0.7536, 0.3649, 0.6545], ["Al", 0.6532, 0.4753, 0.838], ["Al", 0.1023, 0.7088, 0.6541], ["O", 0.2295, 0.1331, 0.7478], ["O", 0.1217, 0.1041, 0.972], ["Al", 0.2006, 0.9076, 0.6606], ["O", 0.4678, 0.2083, 0.8364], ["Al", 0.9224, 0.5933, 0.6311], ["Al", 0.1612, 0.0836, 0.6128], ["Al", 0.6836, 0.0339, 0.7443], ["O", 0.1709, 0.368, 0.6772], ["Al", 0.4182, 0.303, 0.9347], ["Al", 0.3475, 0.6937, 0.8576], ["O", 0.3786, 0.8537, 0.4752], ["Al", 0.4288, 0.3429, 0.8486], ["O", 0.9206, 0.8375, 0.5259], ["O", 0.7336, 0.883, 0.637], ["O", 0.7536, 0.7215, 0.4885], ["O", 0.9208, 0.0508, 0.6558], ["Al", 0.6454, 0.1001, 0.5136], ["Al", 0.496, 0.5815, 0.7998], ["Al", 0.2418, 0.8432, 0.5854], ["O", 0.4496, 0.6535, 0.8921], ["O", 0.9885, 0.8022, 0.9668], ["O", 0.1897, 0.5847, 0.6537], ["O", 0.2689, 0.8082, 0.8659], ["O", 0.3957, 0.3828, 0.4625], ["Al", 0.7182, 0.8108, 0.7218], ["O", 0.8359, 0.8768, 0.7031], ["O", 0.6838, 0.4469, 0.8857], ["Al", 0.5972, 0.8139, 0.568], ["O", 0.2863, 0.5314, 0.9477], ["Al", 0.386, 0.5391, 0.9089], ["Al", 0.2232, 0.4993, 0.6931], ["O", 0.2685, 0.2517, 0.4999], ["O", 0.5387, 0.3329, 0.6146], ["Ba", 0.6519, 0.7341, 0.9045]]}, "structure_after_r2scan": {"lattice_angstrom": [[12.272, 0.0, 0.0], [0.0, 12.272, 0.0], [0.0, 0.0, 34.195]], "sites_fractional": [["Ga", 0.9902, 0.9801, 0.4457], ["Ga", 0.2831, 0.263, 0.4454], ["Ga", 0.957, 0.4591, 0.442], ["Ga", 0.2626, 0.7253, 0.4596], ["Ga", 0.4665, 0.9545, 0.4529], ["Ga", 0.7662, 0.277, 0.4545], ["Ga", 0.4915, 0.4802, 0.4441], ["Ga", 0.7738, 0.7699, 0.4396], ["Sb", 0.1278, 0.3704, 0.406], ["Sb", 0.3766, 0.1089, 0.4048], ["Sb", 0.1383, 0.8659, 0.4082], ["Sb", 0.3714, 0.619, 0.4045], ["Sb", 0.6302, 0.3679, 0.4027], ["Sb", 0.8727, 0.1289, 0.4077], ["Sb", 0.6141, 0.8687, 0.4034], ["Sb", 0.8802, 0.6222, 0.4004], ["Ga", 0.9977, 0.247, 0.3601], ["Ga", 0.2433, 0.9965, 0.3593], ["Ga", 0.0098, 0.7554, 0.3593], ["Ga", 0.2466, 0.4994, 0.3591], ["Ga", 0.5002, 0.2427, 0.3598], ["Ga", 0.7469, 0.0011, 0.3612], ["Ga", 0.4945, 0.7442, 0.3585], ["Ga", 0.7474, 0.4976, 0.3579], ["Sb", 0.125, 0.125, 0.314], ["Sb", 0.375, 0.375, 0.314], ["Sb", 0.125, 0.625, 0.314], ["Sb", 0.375, 0.875, 0.314], ["Sb", 0.625, 0.125, 0.314], ["Sb", 0.875, 0.375, 0.314], ["Sb", 0.625, 0.625, 0.314], ["Sb", 0.875, 0.875, 0.314], ["Ga", 0.0, 0.0, 0.2692], ["Ga", 0.25, 0.25, 0.2692], ["Ga", 0.0, 0.5, 0.2692], ["Ga", 0.25, 0.75, 0.2692], ["Ga", 0.5, 0.0, 0.2692], ["Ga", 0.75, 0.25, 0.2692], ["Ga", 0.5, 0.5, 0.2692], ["Ga", 0.75, 0.75, 0.2692], ["Sb", 0.125, 0.375, 0.2243], ["Sb", 0.375, 0.125, 0.2243], ["Sb", 0.125, 0.875, 0.2243], ["Sb", 0.375, 0.625, 0.2243], ["Sb", 0.625, 0.375, 0.2243], ["Sb", 0.875, 0.125, 0.2243], ["Sb", 0.625, 0.875, 0.2243], ["Sb", 0.875, 0.625, 0.2243], ["Ga", 0.0, 0.25, 0.1794], ["Ga", 0.25, 0.0, 0.1794], ["Ga", 0.0, 0.75, 0.1794], ["Ga", 0.25, 0.5, 0.1794], ["Ga", 0.5, 0.25, 0.1794], ["Ga", 0.75, 0.0, 0.1794], ["Ga", 0.5, 0.75, 0.1794], ["Ga", 0.75, 0.5, 0.1794], ["Sb", 0.125, 0.125, 0.1346], ["Sb", 0.375, 0.375, 0.1346], ["Sb", 0.125, 0.625, 0.1346], ["Sb", 0.375, 0.875, 0.1346], ["Sb", 0.625, 0.125, 0.1346], ["Sb", 0.875, 0.375, 0.1346], ["Sb", 0.625, 0.625, 0.1346], ["Sb", 0.875, 0.875, 0.1346], ["Ga", 0.9912, 0.0133, 0.0912], ["Ga", 0.2535, 0.2451, 0.0892], ["Ga", 0.9983, 0.499, 0.0877], ["Ga", 0.2549, 0.7474, 0.0885], ["Ga", 0.4955, 0.0014, 0.0886], ["Ga", 0.7569, 0.2458, 0.0872], ["Ga", 0.4982, 0.5063, 0.0897], ["Ga", 0.7431, 0.7543, 0.0907], ["Sb", 0.1358, 0.3735, 0.043], ["Sb", 0.3672, 0.1169, 0.0402], ["Sb", 0.1363, 0.8994, 0.0524], ["Sb", 0.3839, 0.6301, 0.0402], ["Sb", 0.6308, 0.386, 0.0462], ["Sb", 0.8762, 0.1174, 0.0373], ["Sb", 0.6188, 0.8744, 0.0445], ["Sb", 0.8572, 0.6217, 0.046], ["Ga", 0.0424, 0.22, 0.9988], ["Ga", 0.2259, 0.0021, 0.9919], ["Ga", 0.0054, 0.7594, 0.0251], ["Ga", 0.2879, 0.4744, 0.9996], ["Ga", 0.4833, 0.2744, 0.0097], ["Ga", 0.7446, 0.9737, 0.9941], ["Ga", 0.5294, 0.7378, 0.9928], ["Ga", 0.7166, 0.5258, 0.9943], ["O", 0.3834, 0.2285, 0.8974], ["Al", 0.4215, 0.9382, 0.9361], ["O", 0.7732, 0.5023, 0.7314], ["O", 0.4381, 0.6239, 0.6662], ["O", 0.5912, 0.1219, 0.8933], ["O", 0.7245, 0.3632, 0.5721], ["Al", 0.1412, 0.5427, 0.6025], ["Al", 0.9447, 0.4446, 0.9471], ["O", 0.1288, 0.4052, 0.5979], ["O", 0.2132, 0.7645, 0.6331], ["Al", 0.0075, 0.9237, 0.5512], ["O", 0.8823, 0.3624, 0.4704], ["O", 0.687, 0.2274, 0.4985], ["Al", 0.932, 0.0017, 0.7813], ["O", 0.7949, 0.6378, 0.6183], ["O", 0.8876, 0.8124, 0.8898], ["O", 0.745, 0.0564, 0.6139], ["O", 0.772, 0.8635, 0.9598], ["Al", 0.0906, 0.4509, 0.7731], ["Al", 0.0415, 0.3079, 0.9041], ["O", 0.124, 0.5042, 0.8169], ["Al", 0.8326, 0.8931, 0.8511], ["O", 0.5708, 0.7257, 0.6119], ["Al", 0.6532, 0.5823, 0.7233], ["O", 0.9061, 0.2171, 0.5985], ["O", 0.9197, 0.0201, 0.9338], ["O", 0.3505, 0.1679, 0.684], ["O", 0.7348, 0.4003, 0.8068], ["O", 0.97, 0.6194, 0.6765], ["Al", 0.7835, 0.3668, 0.9078], ["O", 0.79, 0.019, 0.8689], ["O", 0.748, 0.9963, 0.5259], ["O", 0.6702, 0.693, 0.6865], ["Al", 0.2111, 0.4453, 0.8493], ["Ba", 0.2012, 0.0357, 0.8423], ["Al", 0.7837, 0.9756, 0.6641], ["O", 0.1157, 0.9495, 0.9031], ["Al", 0.6546, 0.1951, 0.7111], ["O", 0.7371, 0.7903, 0.5635], ["O", 0.1225, 0.5237, 0.7292], ["Al", 0.5035, 0.6, 0.6223], ["Ba", 0.0784, 0.2577, 0.5432], ["O", 0.0744, 0.8158, 0.6808], ["Al", 0.05, 0.3175, 0.7055], ["O", 0.0698, 0.1741, 0.8929], ["Al", 0.9066, 0.076, 0.605], ["Ba", 0.7022, 0.1799, 0.8241], ["O", 0.0166, 0.3197, 0.9569], ["Al", 0.0841, 0.691, 0.5324], ["O", 0.6092, 0.1512, 0.5584], ["O", 0.9769, 0.7086, 0.7468], ["Al", 0.6019, 0.0722, 0.6], ["Al", 0.0108, 0.0488, 0.6932], ["O", 0.0258, 0.1053, 0.7947], ["O", 0.5724, 0.5308, 0.4836], ["O", 0.105, 0.317, 0.7565], ["O", 0.3768, 0.6472, 0.8114], ["Al", 0.4485, 0.2224, 0.6493], ["O", 0.8036, 0.448, 0.956], ["Al", 0.2055, 0.3194, 0.628], ["Al", 0.0982, 0.1719, 0.7592], ["O", 0.8524, 0.8982, 0.4519], ["O", 0.4215, 0.5395, 0.5857], ["O", 0.3769, 0.3584, 0.9807], ["Ba", 0.4092, 0.2605, 0.7548], ["Al", 0.8534, 0.9317, 0.5017], ["O", 0.7588, 0.2719, 0.7299], ["O", 0.2621, 0.5653, 0.8749], ["O", 0.0356, 0.6387, 0.61], ["O", 0.1156, 0.8246, 0.5574], ["Al", 0.7504, 0.9256, 0.5822], ["Al", 0.9812, 0.576, 0.7252], ["O", 0.7114, 0.0651, 0.6947], ["O", 0.7964, 0.228, 0.9039], ["O", 0.9584, 0.625, 0.5355], ["Al", 0.5823, 0.1225, 0.944], ["O", 0.6199, 0.5116, 0.6195], ["O", 0.5845, 0.4769, 0.693], ["O", 0.7286, 0.5868, 0.5448], ["O", 0.9543, 0.4881, 0.7675], ["Ba", 0.0091, 0.6988, 0.827], ["O", 0.7238, 0.8105, 0.8347], ["O", 0.5028, 0.4285, 0.8225], ["O", 0.5369, 0.0296, 0.4896], ["O", 0.3464, 0.3296, 0.6253], ["O", 0.7039, 0.6933, 0.7576], ["Al", 0.9678, 0.8228, 0.717], ["Al", 0.8053, 0.3786, 0.7033], ["O", 0.5443, 0.2565, 0.9586], ["O", 0.5006, 0.094, 0.6329], ["O", 0.7139, 0.0807, 0.9568], ["Al", 0.8972, 0.871, 0.936], ["O", 0.3419, 0.455, 0.7144], ["O", 0.1565, 0.705, 0.922], ["O", 0.1384, 0.7034, 0.4856], ["O", 0.1385, 0.0372, 0.6682], ["Al", 0.4276, 0.3863, 0.5857], ["O", 0.9398, 0.8975, 0.8157], ["O", 0.3524, 0.638, 0.5051], ["Al", 0.2651, 0.069, 0.7017], ["Al", 0.8362, 0.7014, 0.534], ["O", 0.2941, 0.3486, 0.83], ["O", 0.4925, 0.3318, 0.5399], ["O", 0.3112, 0.4165, 0.5457], ["O", 0.6225, 0.6264, 0.9734], ["O", 0.8277, 0.6048, 0.8147], ["Al", 0.7017, 0.7267, 0.6373], ["O", 0.0351, 0.5534, 0.9428], ["Al", 0.6408, 0.6302, 0.5071], ["O", 0.8913, 0.9457, 0.5829], ["O", 0.5947, 0.9366, 0.5809], ["O", 0.1818, 0.1961, 0.6072], ["O", 0.5485, 0.7361, 0.5251], ["Al", 0.7984, 0.0896, 0.9131], ["O", 0.5922, 0.1283, 0.7521], ["Al", 0.7391, 0.5139, 0.5882], ["Al", 0.0551, 0.063, 0.9248], ["O", 0.0509, 0.0462, 0.5813], ["O", 0.1939, 0.611, 0.5613], ["O", 0.1119, 0.6621, 0.0081], ["O", 0.5535, 0.2671, 0.685], ["O", 0.2417, 0.9508, 0.613], ["Al", 0.4541, 0.5348, 0.7049], ["O", 0.3978, 0.9936, 0.8874], ["Al", 0.6297, 0.2878, 0.5445], ["O", 0.7928, 0.027, 0.7742], ["O", 0.9255, 0.3981, 0.8976], ["O", 0.0243, 0.1777, 0.713], ["Al", 0.6085, 0.3866, 0.6525], ["Al", 0.1653, 0.5479, 0.9167], ["O", 0.2811, 0.9079, 0.9514], ["O", 0.4959, 0.8187, 0.9491], ["Al", 0.8191, 0.4919, 0.7832], ["Al", 0.7174, 0.6921, 0.8086], ["Al", 0.2051, 0.8406, 0.9111], ["Al", 0.0692, 0.6851, 0.9614], ["Al", 0.8236, 0.3266, 0.6091], ["O", 0.4801, 0.0422, 0.9628], ["O", 0.9955, 0.9604, 0.734], ["O", 0.8758, 0.4598, 0.6062], ["O", 0.9433, 0.4008, 0.695], ["O", 0.362, 0.8019, 0.5635], ["Al", 0.322, 0.5599, 0.5462], ["O", 0.983, 0.0056, 0.5026], ["O", 0.5196, 0.5766, 0.7498], ["Al", 0.4088, 0.7641, 0.5177], ["Al", 0.4597, 0.1185, 0.8757], ["O", 0.2976, 0.9301, 0.695], ["Al", 0.3712, 0.332, 0.5108], ["O", 0.6187, 0.8931, 0.7299], ["O", 0.6115, 0.6032, 0.8257], ["Ba", 0.4844, 0.8908, 0.6659], ["O", 0.4367, 0.4206, 0.8993], ["O", 0.1419, 0.4112, 0.8938], ["O", 0.7504, 0.3479, 0.6548], ["Al", 0.6417, 0.4619, 0.8384], ["Al", 0.0995, 0.688, 0.6544], ["O", 0.2241, 0.1127, 0.7487], ["O", 0.1176, 0.1008, 0.9712], ["Al", 0.1971, 0.8873, 0.6616], ["O", 0.4668, 0.1976, 0.8314], ["Al", 0.9184, 0.5794, 0.6299], ["Al", 0.1581, 0.0636, 0.614], ["Al", 0.6791, 0.0152, 0.7439], ["O", 0.1644, 0.3487, 0.6771], ["Al", 0.4296, 0.3147, 0.9344], ["Al", 0.3384, 0.6934, 0.8564], ["O", 0.3763, 0.841, 0.4753], ["Al", 0.4194, 0.326, 0.8527], ["O", 0.9176, 0.8241, 0.5253], ["O", 0.7289, 0.8661, 0.6369], ["O", 0.7509, 0.7091, 0.488], ["O", 0.917, 0.0325, 0.6562], ["Al", 0.6437, 0.0879, 0.5131], ["Al", 0.4865, 0.5684, 0.8005], ["Al", 0.2383, 0.8248, 0.5861], ["O", 0.4385, 0.663, 0.8923], ["O", 0.9864, 0.7988, 0.9675], ["O", 0.1857, 0.5641, 0.6532], ["O", 0.2583, 0.8084, 0.8644], ["O", 0.3924, 0.3722, 0.4619], ["Al", 0.7133, 0.7925, 0.7216], ["O", 0.8313, 0.8576, 0.7029], ["O", 0.6783, 0.4332, 0.8854], ["Al", 0.5936, 0.7985, 0.5677], ["O", 0.2809, 0.5308, 0.9479], ["Al", 0.3802, 0.5462, 0.9096], ["Al", 0.2169, 0.4796, 0.6931], ["O", 0.2669, 0.2383, 0.4986], ["O", 0.5336, 0.3191, 0.6152], ["Ba", 0.6474, 0.733, 0.9051]]}, "definitions": "The barrier for holes is the channel's valence edge less the insulator's, and that for electrons is the insulator's conduction edge less the channel's. By our own rule, the glass's valence edge passes over one filled level for every 20 anions, which in oxides usually puts it 0.2 to 0.7 eV under the highest, and with nitrogen can put it further. Its conduction edge passes over up to as many empty levels that are spread over fewer than ten atoms.", "run_times": ["r²SCAN and HSE06 on the channel's crystal in our DFT code (8 atoms): 64 s on 16 vCPUs (AMD EPYC).", "melt, quench and vibrations of the glass with PET-MAD, 6 runs (120 atoms): 1,122 to 2,583 s each on 4 vCPUs (AMD EPYC, Intel Xeon).", "r²SCAN relaxation of the glass in our DFT code, 6 runs (120 atoms): 113 to 193 s each on 16 vCPUs (AMD EPYC, Intel Xeon).", "levels of the glass in our DFT code, once with HSE06 and twice with dielectric-dependent PBE0, 6 runs (120 atoms): 149 to 321 s each on 16 vCPUs (AMD EPYC, Intel Xeon).", "melt and quench of the insulator on the channel with PET-MAD, 10 runs (279 atoms): 726 to 1,341 s each on 16 vCPUs (AMD EPYC, Intel Xeon).", "r²SCAN relaxation of the stack in our DFT code, 10 runs (279 atoms): 305 to 734 s each on 16 vCPUs (AMD EPYC, Intel Xeon)."]}